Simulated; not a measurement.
{"formula": "Mg2Ag8Au", "space_group": "C2/m", "property": "optical response and colour of a metal", "method": {"name": "r²SCAN", "program": "dft", "known_error": "In our tests on 21 metals, its reflectance near 633 nm missed the measured one by 4 percentage points in the median, but by 19 to 28 in copper, TiN and AuAl₂, and in an earlier test by 38 in VN."}, "notes": ["The spectrum is that of independent particles, without local fields or spin–orbit coupling. The free electrons' damping isn't calculated, but taken as 0.1 eV. The transitions between bands are smeared by 0.1 eV, and their lifetimes, which would smooth peaks and dips, are left out.", "A reflectance is a flat surface's at normal incidence, and the colour is that of its mirror reflection in daylight. They and ε are means over polarisations. The film is free-standing and has that mean ε, and the sunlight is AM1.5G. The sphere is far smaller than the wavelength, and a value for a range is a mean over photon energy.", "r²SCAN puts the filled d bands of Ag too high, so any transitions from them begin too low, in a true metal by some tenths of an eV.", "The lowest plasmon is taken as the first energy at which ε₁ rises through zero with an ε₂ under 2, or under 5 if that zero is sharp. The strongest peak of energy loss can lie far higher."], "values": {"unscreened_plasma_energy_of_free_electrons_eV": 7.44, "least_unscreened_plasma_energy_over_polarisations_eV": 7.32, "polarisation_of_plasmon_and_onset": "none, as they are those of the mean ε", "lowest_plasmon_eV": 7.26, "interband_onset_eV": null, "reflectance_percent": {"450 nm": 62, "550 nm": 88, "633 nm": 92, "650 nm": 92}, "permittivity_at_633_nm": {"ε1": -18, "ε2": 3.5}, "interband_ε2": {"0.5 eV": 112, "0.75 eV": 48, "1 eV": 18, "1.25 eV": 8.7, "1.5 eV": 5.1, "2 eV": 2.7, "3 eV": 4.7, "5 eV": 3.5}, "plasmonic_quality_−ε1/ε2_at_633_nm": 5.1, "colour_CIELAB": {"L*": 95, "a*": -4, "b*": 18, "C*": 19}, "sunlight_absorbed_by_an_opaque_piece_percent": 13, "daylight_through_a_10_nm_film_percent": 52, "width_of_hyperbolic_range_eV": 0.0, "absorption_of_a_small_sphere_in_water_um2_per_um3": {"400 to 700 nm": 31, "700 to 1350 nm": 0.88}, "mean_interband_ε2_from_800_to_2500_nm": 31}, "structure": {"cell": {"a": 14.815, "b": 4.123, "c": 6.553, "beta": 106.13}, "sites": [["Mg", "4i", 0.2766, 0, 0.3508], ["Ag", "4i", 0.0926, 0, 0.4524], ["Ag", "4i", 0.1796, 0, 0.9074], ["Ag", "4i", 0.3604, 0, 0.8146], ["Ag", "4i", 0.4571, 0, 0.2738], ["Au", "2a", 0, 0, 0]], "relaxed_in": "r²SCAN", "starting_structure": "a calculated one from the Alexandria database"}, "ground_state": {"method": "r²SCAN", "program": "dft", "energy_above_hull_meV_per_atom": 59, "magnetic_order": "none"}, "notes_on_the_results": {"notes": ["The free electrons' plasma energy is 7.44 eV (7.6 at 33° from c, 7.4 along b and 7.3 at 49° from a). With the transitions between bands, the lowest plasmon lies at 7.26 eV, where the mean ε₁ rises through zero and ε₂, with the free electrons' part, is 2.0.", "Up to 8 eV, the mean ε₂ of the transitions between bands has a local peak of 4.8 at 3.1 eV. It is already over 1 at 0.3 eV, the lowest energy that is looked at, so no onset is given. A clear window, in which it stays under 1 just above the plasmon, is looked for only where the plasmon lies under 5 eV.", "The absorption of a small sphere of it in water has no strong, clear peak between 0.5 and 5 eV, but rises to 110 μm² per μm³ by 5 eV. The sphere's plasmon needs ε₁ near −3.5 and a small ε₂.", "From 7.20 eV to 7.37 eV, ε₁ is negative for one polarisation and positive for another. But to count as hyperbolic it has to be larger in size than ε₂ in both, and no such range is 0.05 eV wide. Within that stretch it comes nearest at 7.29 eV, where ε is −0.05 + 2.0i at 49° from a and 0.05 + 2.0i along b."]}, "run_times": {"this_property": ["r²SCAN single point with independent-particle optics (11 atoms, 360 k-points, 180-point k-mesh for the optics, 155 bands, k·p interpolation between the k-points): 69 s on 16 vCPUs (Intel Xeon)."]}}